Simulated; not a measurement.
{"formula": "GdRhIn2", "space_group": "Cmcm", "property": "electric field gradients and quadrupole couplings", "method": {"name": "r²SCAN", "program": "dft", "known_error": "In our tests on 74 crystals, none a known magnet or with a U, 83 quadrupole couplings lay typically 10% from the measured ones, but small ones can be far off, and in four salts with nearly degenerate d orbitals Fe's Mössbauer splittings were mostly 1.6 to 3 times too large."}, "notes": ["The gradients are for atoms at rest. Vzz is the tensor's principal value of largest size. A coupling is the size of eQVzz/h, for the isotope's tabulated quadrupole moment Q (Stone, IAEA, INDC(NDS)-0833, 2021).", "Spin–orbit coupling is left out, which can move the gradients at and beside Gd and In. In our tests it moved some heavy elements' by next to nothing, and Bi's in Bi₂Se₃ by over half.", "The gradient at Gd is less sure than the known error says: in our tests on three metals, Gd's was 0.4 to 1.6 times the measured one.", "The gradients are those of the magnetic state, whose order, uneven filling of the orbitals or slight distortion can give a site a gradient or an asymmetry that the structure's symmetry forbids. Where it makes a site's atoms differ, the largest is given. An NQR line leaves out the hyperfine field of that order, which would split it.", "The remaining notes are on the crystal's structure and ground state.", "r²SCAN can choose the wrong magnetic order in a metal."], "caution": "Some of these results are doubtful; see the notes after them.", "values": {"sites": {"Gd": {"Vzz_1e21_V_per_m2": 14.2, "asymmetry": 0.82, "isotope": "155Gd", "quadrupole_coupling_size_MHz": 436, "highest_NQR_line_MHz": 241}, "Rh": {"Vzz_1e21_V_per_m2": 6.42, "asymmetry": 0.62}, "In": {"Vzz_1e21_V_per_m2": 8.2, "asymmetry": 0.17, "Vzz_axis": "along b", "isotope": "115In", "quadrupole_coupling_size_MHz": 153, "highest_NQR_line_MHz": 25.5}}}, "structure": {"cell": {"a": 4.412, "b": 10.176, "c": 7.794}, "sites": [["Gd", "4c", 0, 0.0671, 0.25], ["Rh", "4c", 0, 0.7874, 0.25], ["In", "8f", 0, 0.355, 0.0507]], "relaxed_in": "r²SCAN", "starting_structure": "a calculated one from the Materials Project"}, "ground_state": {"method": "r²SCAN", "program": "dft", "energy_above_hull_meV_per_atom": 0, "magnetic_order": "ferromagnetic"}, "notes_on_the_results": {"notes": ["By Löwdin's projections, In's p orbital along the axis of Vzz holds 0.70 electrons, and the two across it 0.76 each on average. These counts move charge from anions to cations, so they compare only between sites with like neighbours, and to about 0.03 electron. In our tests an imbalance of under 0.2 electron followed the gradient poorly.", "At Gd and Rh, a coarser mesh of k-points may change the gradient by up to a quarter, or by 0.04 × 10²¹ V/m² where it is small.", "Where the asymmetry is near 1, Vzz's sign and axis say little."]}, "run_times": {"this_property": ["r²SCAN single point with electric field gradients, 2 runs (8 atoms, spin-polarised): 80 s (1,024 k-points) and 2.1 min (2,240 k-points) on 16 vCPUs (AMD EPYC).", "r²SCAN single point (8 atoms, 768 k-points, spin-polarised): 72 s on 16 vCPUs (AMD EPYC).", "Together these used 74 vCPU-minutes."]}}